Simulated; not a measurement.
{"formula": "BeSiAs2", "space_group": "I-42d", "property": "point defect", "of": {"defect": "Si on As's site"}, "method": {"name": "r²SCAN supercell at one k-point, searched from several starting structures in PBEsol, corrected for its size, and set against HSE06's band edges", "program": "VASP 6.6.1, with our DFT code for the band edges and the permittivity, and pydefect 0.10.1 for the correction", "known_error": "This sort of defect wasn't checked systematically, but donors' levels deeper than 0.1 eV were 0.4 eV from measured ones on average, and anion vacancies' 0.6 eV; formation energies were 0.5 eV off for Schottky and Frenkel pairs, nearly all in halides, and a like calculation of neutral oxygen vacancies was 0.8 eV off."}, "notes": ["Charges from +1 to −1 were calculated, in a supercell of 48 atoms whose images lie 10.0 Å apart. There, at one mean-value k-point, away from Γ, VASP relaxed seven defect structures with PBEsol, and then, with r²SCAN, the best at each charge that the defect held. A relaxation stops, often at its first step in the second functional, once it is predicted to gain under 4 meV more in the first or 8 meV in the second, and that gain is counted. One that runs out of steps may have up to 50 meV left. The size correction (after Kumagai and Oba) uses a static permittivity of 10.5 to 10.8 by axis.", "The remaining notes are on the crystal's structure and ground state.", "The gap in r²SCAN is typically 20 to 30% too narrow, by our tests."], "caution": "Some of these results are doubtful; see the notes after them.", "values": {"host_band_gap_eV": 1.66, "stable_charges": [0, -1], "transition_levels": [{"charges": "0/-1", "above_valence_band_eV": 0.23, "below_conduction_band_eV": 1.42, "kind": "probably a shallow acceptor"}], "formation_energy_with_fermi_level_at_valence_band_top_eV": {"0": 1.48, "-1": 1.72}, "formation_energy_with_fermi_level_in_mid_gap_eV": 0.89, "growth_for_these_energies": {"favours_the_defect": "most", "chemical_potentials_from_elements_at_0_K_eV": {"Si": 0.0, "As": -0.59}, "in_equilibrium_with": ["elemental Be", "elemental Si"]}, "opposite_growth": {"chemical_potentials_from_elements_at_0_K_eV": {"Si": -0.47, "As": 0.0}, "in_equilibrium_with": ["elemental As", "solid BeAs₂ (structure by analogy)"], "adds_to_formation_energy_eV": 1.06}, "unpaired_electrons": {"0": 1, "-1": 0}}, "structure": {"cell": {"a": 5.334, "c": 10.646}, "sites": [["Be", "4a", 0, 0, 0], ["Si", "4b", 0, 0, 0.5], ["As", "8d", 0.2331, 0.25, 0.125]], "relaxed_in": "r²SCAN", "starting_structure": "a calculated one from the Materials Project"}, "ground_state": {"method": "r²SCAN", "program": "our DFT code", "energy_above_hull_meV_per_atom": 0, "magnetic_order": "none"}, "notes_on_the_results": {"notes": ["Aligned by the mean electrostatic potential, HSE06's valence-band top lies 0.24 eV below r²SCAN's, and its conduction-band bottom 0.10 eV above r²SCAN's, whose gap is 1.32 eV with the supercell's settings. Unless it is said below, a deep level stays put while those edges move, so its depth changes by that edge's shift.", "At a charge of 0 the hole has a wide orbital made of the band's own states, so that hole's energy is counted from the valence-band top, and moves with it from r²SCAN to HSE06.", "At a charge of −1, it has 2 Be at 2.22 Å and 2 Si at 2.30 Å, where As had 2 Be at 2.26 Å and 2 Si at 2.36 Å. At a charge of 0, with one unpaired electron and 31% of the atoms' spin on one Si, one Be and one As, it has 2 Be at 2.21 to 2.29 Å and 2 Si at 2.32 Å, where As had 2 Be at 2.26 Å and 2 Si at 2.36 Å.", "The following capture's numbers are only for information, and aren't settled, since a carrier has a wide orbital, which so small a cell confines. At a charge of 0 the defect can capture an electron from the conduction-band bottom, which frees 1.42 eV. The atoms then move, by 0.7 amu^½ Å in mass-weighted distance, and give 0.09 eV to phonons, so the emission peaks at 1.34 eV. They relax too little within the cell for the phonons' energy to be told from noise, but by a classical estimate the band is 0.16 eV wide at half its height at 300 K. As it came, that energy is 58 meV, for a Huang–Rhys factor of 1.5, which is only for information. The two states' parabolas cross 5.2 eV up, which is the classical barrier to capture without light. Any error in HSE06's gap passes into these energies.", "With the Fermi level at the valence-band top, the formation energy is 1.57 eV at a charge of +1. By these runs that charge is never stable, and in a larger cell the defect may not keep it.", "The level (0/−1) is probably shallow, since nearly all of its depth is the correction for the cell's size. Only the nearest neighbours are listed, so longer bonds may be left out."]}, "run_times": {"this_property": ["Our DFT code, r²SCAN single point (8 atoms, 75 k-points): 7 s on 4 vCPUs (AMD EPYC).", "Our DFT code, HSE06 single point with band energies (8 atoms, 5×5×5 k-mesh, bands at 2 k-points): 38 s on 16 vCPUs (AMD EPYC).", "Our DFT code, r²SCAN single point with band energies (8 atoms, 147 k-points, bands at 4 k-points): 8 s on 4 vCPUs (AMD EPYC).", "Our DFT code, r²SCAN DFPT Γ-point phonons, permittivity and Born charges with their ground state (8 atoms, 147 k-points, further k-points of its own for the field's response): 25 s on 16 vCPUs (AMD EPYC).", "pydefect, finite-size charge corrections, 9 runs: 2 to 4 s each on 4 vCPUs, summing to 24 s.", "Its runs, timed or not, include those on the perfect crystal, and any on an element, but not those behind its hull of competing phases."]}}